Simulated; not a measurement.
{"material": "amorphous Nb₀.₆Ti₀.₄O₂.₃ on 4H-SiC", "family": "amorphous insulators on GaN and silicon carbide", "design": {"channel": "4H-SiC", "host": "Nb", "guest": "Ti", "share": 0.4, "nitrogen": 0}, "what": "one periodic stack of amorphous Nb₀.₆Ti₀.₄O₂.₃ and 4H-SiC(0001), with two interfaces", "formula": "Nb18Ti12C120H24O81Si120", "method": "Quenched from the melt with the learned potential PET-MAD, and partly relaxed in r²SCAN with the channel's inner planes held. The barriers use this stack's line-up, HSE06 edges for the channel, and dielectric-dependent PBE0 edges for the vibrating glass. The channel is two mirrored halves, whose backs are capped with hydrogen and face each other across a gap.", "check_against_measurements": {"summary": "Barriers for holes were compared with 18 photoemission values from three groups, mostly of simple oxides on GaN. A change of insulator within one group's values was 0.63 eV off, against 1.03 eV for predicting no change, but among the metal oxides alone it was hardly better than predicting no change. Barriers for electrons failed the same check (1.6 eV off, no better than no change), and oxynitrides, the interface's own dipole and the other properties are unchecked.", "properties": {"barrier for holes": {"bar": "missed, with an error in a change of 0.63 eV, where 0.5 was allowed and predicting no change gives 1.03", "least_change_taken_as_resolved": "0.65 eV"}}, "failed": {"barrier for electrons": "an error in a change of 1.63 eV, against a bar of 0.50 and 1.60 for predicting no change"}}, "known_limit": "Against 12 measured cases on GaN and SiC, ten of this method's conduction edges were within about 0.8 eV, as often high as low. MgO's was about 3 eV too low, and that of an oxide of Al and Ti 1.5 eV too high. So a change in the barrier for electrons between insulators was no better than predicting none.", "caveats": ["By our own rule, a cell is partly crystallised if its cations' strongest Bragg peak is over half a perfect crystal's. Glassy ones have 0.15 to 0.4 of it, and some lie between.", "The hybrid's gaps of these glasses can miss those of real films by about 2 eV either way. Silica's is 9.9 eV against a measured 8.9 (Afanas'ev and Stesmans, 2000), and MgO's barriers on GaN are 2.3 eV for holes and 0.1 for electrons, against a measured 1.2 and 2.8 (Supardan and colleagues, 2019)."], "quench_ps": 14.1, "partly_crystallised": false, "strongest_bragg_peak_of_the_cations": 0.35, "barriers_ev": {"electrons": -0.593, "holes": 2.328}, "r2scan_gap_at_one_k_point_ev": 1.745, "largest_force_left_ev_angstrom": 0.851, "structure_from_learned_potential": {"lattice_angstrom": [[9.228, 5.328, 0.0], [-9.228, 5.328, 0.0], [0.0, 0.0, 48.012]], "sites_fractional": [["Si", 0.9979, 0.503, 0.5717], ["Si", 0.1707, 0.8388, 0.5714], ["Si", 0.0035, 0.0055, 0.5719], ["Si", 0.1675, 0.3329, 0.5716], ["Si", 0.3324, 0.6669, 0.5719], ["Si", 0.3347, 0.1689, 0.5699], ["Si", 0.5015, 0.4999, 0.5711], ["Si", 0.6687, 0.8333, 0.5714], ["Si", 0.5007, 0.0029, 0.5707], ["Si", 0.6678, 0.3354, 0.5706], ["Si", 0.8327, 0.6669, 0.5716], ["Si", 0.8313, 0.1689, 0.5711], ["C", 0.1666, 0.6685, 0.5587], ["C", 0.3352, 0.0026, 0.5571], ["C", 0.1681, 0.1685, 0.5573], ["C", 0.334, 0.5011, 0.5586], ["C", 0.5005, 0.8343, 0.5588], ["C", 0.5014, 0.3345, 0.5574], ["C", 0.6675, 0.667, 0.5577], ["C", 0.8346, 0.0022, 0.5586], ["C", 0.6661, 0.1686, 0.5572], ["C", 0.8331, 0.5019, 0.5576], ["C", 0.0002, 0.8353, 0.5591], ["C", 0.001, 0.3362, 0.559], ["Si", 0.1665, 0.6669, 0.5189], ["Si", 0.3337, 0.0005, 0.5182], ["Si", 0.1667, 0.1669, 0.5183], ["Si", 0.3333, 0.5001, 0.5189], ["Si", 0.5, 0.8334, 0.5189], ["Si", 0.5003, 0.3335, 0.5183], ["Si", 0.6669, 0.6666, 0.5185], ["Si", 0.8336, 0.0004, 0.5189], ["Si", 0.6663, 0.167, 0.5183], ["Si", 0.8332, 0.5003, 0.5185], ["Si", 0.9998, 0.8337, 0.5191], ["Si", 0.0002, 0.3339, 0.519], ["C", 0.1667, 0.5, 0.5053], ["C", 0.3333, 0.8333, 0.5053], ["C", 0.1667, 1.0, 0.5053], ["C", 0.3333, 0.3333, 0.5053], ["C", 0.5, 0.6667, 0.5053], ["C", 0.5, 0.1667, 0.5053], ["C", 0.6667, 0.5, 0.5053], ["C", 0.8333, 0.8333, 0.5053], ["C", 0.6667, 1.0, 0.5053], ["C", 0.8333, 0.3333, 0.5053], ["C", 0.0, 0.6667, 0.5053], ["C", 0.0, 0.1667, 0.5053], ["Si", 0.1667, 0.5, 0.4659], ["Si", 0.3333, 0.8333, 0.4659], ["Si", 0.1667, 1.0, 0.4659], ["Si", 0.3333, 0.3333, 0.4659], ["Si", 0.5, 0.6667, 0.4659], ["Si", 0.5, 0.1667, 0.4659], ["Si", 0.6667, 0.5, 0.4659], ["Si", 0.8333, 0.8333, 0.4659], ["Si", 0.6667, 1.0, 0.4659], ["Si", 0.8333, 0.3333, 0.4659], ["Si", 0.0, 0.6667, 0.4659], ["Si", 0.0, 0.1667, 0.4659], ["C", 0.1667, 0.6667, 0.4528], ["C", 0.3333, 0.0, 0.4528], ["C", 0.1667, 0.1667, 0.4528], ["C", 0.3333, 0.5, 0.4528], ["C", 0.5, 0.8333, 0.4528], ["C", 0.5, 0.3333, 0.4528], ["C", 0.6667, 0.6667, 0.4528], ["C", 0.8333, 0.0, 0.4528], ["C", 0.6667, 0.1667, 0.4528], ["C", 0.8333, 0.5, 0.4528], ["C", 0.0, 0.8333, 0.4528], ["C", 0.0, 0.3333, 0.4528], ["Si", 0.1667, 0.6667, 0.4134], ["Si", 0.3333, 0.0, 0.4134], ["Si", 0.1667, 0.1667, 0.4134], ["Si", 0.3333, 0.5, 0.4134], ["Si", 0.5, 0.8333, 0.4134], ["Si", 0.5, 0.3333, 0.4134], ["Si", 0.6667, 0.6667, 0.4134], ["Si", 0.8333, 0.0, 0.4134], ["Si", 0.6667, 0.1667, 0.4134], ["Si", 0.8333, 0.5, 0.4134], ["Si", 0.0, 0.8333, 0.4134], ["Si", 0.0, 0.3333, 0.4134], ["C", 1.0, 0.5, 0.4005], ["C", 0.1667, 0.8333, 0.4005], ["C", 0.0, 0.0, 0.4005], ["C", 0.1667, 0.3333, 0.4005], ["C", 0.3333, 0.6667, 0.4005], ["C", 0.3333, 0.1667, 0.4005], ["C", 0.5, 0.5, 0.4005], ["C", 0.6667, 0.8333, 0.4005], ["C", 0.5, 1.0, 0.4005], ["C", 0.6667, 0.3333, 0.4005], ["C", 0.8333, 0.6667, 0.4005], ["C", 0.8333, 0.1667, 0.4005], ["Si", 1.0, 0.5, 0.361], ["Si", 0.1667, 0.8333, 0.361], ["Si", 0.0, 0.0, 0.361], ["Si", 0.1667, 0.3333, 0.361], ["Si", 0.3333, 0.6667, 0.361], ["Si", 0.3333, 0.1667, 0.361], ["Si", 0.5, 0.5, 0.361], ["Si", 0.6667, 0.8333, 0.361], ["Si", 0.5, 1.0, 0.361], ["Si", 0.6667, 0.3333, 0.361], ["Si", 0.8333, 0.6667, 0.361], ["Si", 0.8333, 0.1667, 0.361], ["C", 0.1667, 0.6667, 0.3479], ["C", 0.3333, 0.0, 0.3479], ["C", 0.1667, 0.1667, 0.3479], ["C", 0.3333, 0.5, 0.3479], ["C", 0.5, 0.8333, 0.3479], ["C", 0.5, 0.3333, 0.3479], ["C", 0.6667, 0.6667, 0.3479], ["C", 0.8333, 0.0, 0.3479], ["C", 0.6667, 0.1667, 0.3479], ["C", 0.8333, 0.5, 0.3479], ["C", 0.0, 0.8333, 0.3479], ["C", 0.0, 0.3333, 0.3479], ["H", 0.1667, 0.6667, 0.3256], ["H", 0.3333, 0.0, 0.3256], ["H", 0.1667, 0.1667, 0.3256], ["H", 0.3333, 0.5, 0.3256], ["H", 0.5, 0.8333, 0.3256], ["H", 0.5, 0.3333, 0.3256], ["H", 0.6667, 0.6667, 0.3256], ["H", 0.8333, 0.0, 0.3256], ["H", 0.6667, 0.1667, 0.3256], ["H", 0.8333, 0.5, 0.3256], ["H", 0.0, 0.8333, 0.3256], ["H", 0.0, 0.3333, 0.3256], ["Si", 0.9977, 0.4998, 0.0022], ["Si", 0.1661, 0.8292, 0.0012], ["Si", 0.0035, 0.9991, 0.9997], ["Si", 0.1596, 0.3316, 0.0007], ["Si", 0.3307, 0.6684, 0.0013], ["Si", 0.3312, 0.1713, 0.0021], ["Si", 0.4976, 0.506, 0.9981], ["Si", 0.6615, 0.8325, 0.9977], ["Si", 0.4981, 0.0016, 0.0006], ["Si", 0.657, 0.3314, 0.9979], ["Si", 0.841, 0.6752, 0.9964], ["Si", 0.8288, 0.1673, 0.0005], ["C", 0.1653, 0.6652, 0.0149], ["C", 0.3313, 0.0009, 0.0132], ["C", 0.163, 0.1679, 0.0138], ["C", 0.3297, 0.4997, 0.0126], ["C", 0.4988, 0.8345, 0.0133], ["C", 0.4987, 0.3398, 0.0131], ["C", 0.6683, 0.6694, 0.0108], ["C", 0.8319, 0.9989, 0.0112], ["C", 0.6638, 0.1689, 0.0131], ["C", 0.8283, 0.5006, 0.011], ["C", 0.0018, 0.8341, 0.0136], ["C", 0.995, 0.3316, 0.0142], ["Si", 0.1666, 0.6666, 0.0533], ["Si", 0.3329, 1.0, 0.0525], ["Si", 0.1657, 0.1667, 0.0527], ["Si", 0.333, 0.4997, 0.0522], ["Si", 0.5003, 0.8337, 0.0524], ["Si", 0.5006, 0.3356, 0.0522], ["Si", 0.6675, 0.6672, 0.0511], ["Si", 0.8327, 0.9991, 0.0516], ["Si", 0.6663, 0.1676, 0.0523], ["Si", 0.8315, 0.5003, 0.0514], ["Si", 0.9999, 0.8331, 0.0523], ["Si", 0.999, 0.3327, 0.053], ["C", 0.1667, 0.5, 0.0654], ["C", 0.3333, 0.8333, 0.0654], ["C", 0.1667, 1.0, 0.0654], ["C", 0.3333, 0.3333, 0.0654], ["C", 0.5, 0.6667, 0.0654], ["C", 0.5, 0.1667, 0.0654], ["C", 0.6667, 0.5, 0.0654], ["C", 0.8333, 0.8333, 0.0654], ["C", 0.6667, 1.0, 0.0654], ["C", 0.8333, 0.3333, 0.0654], ["C", 0.0, 0.6667, 0.0654], ["C", 0.0, 0.1667, 0.0654], ["Si", 0.1667, 0.5, 0.1049], ["Si", 0.3333, 0.8333, 0.1049], ["Si", 0.1667, 1.0, 0.1049], ["Si", 0.3333, 0.3333, 0.1049], ["Si", 0.5, 0.6667, 0.1049], ["Si", 0.5, 0.1667, 0.1049], ["Si", 0.6667, 0.5, 0.1049], ["Si", 0.8333, 0.8333, 0.1049], ["Si", 0.6667, 1.0, 0.1049], ["Si", 0.8333, 0.3333, 0.1049], ["Si", 0.0, 0.6667, 0.1049], ["Si", 0.0, 0.1667, 0.1049], ["C", 0.1667, 0.6667, 0.118], ["C", 0.3333, 0.0, 0.118], ["C", 0.1667, 0.1667, 0.118], ["C", 0.3333, 0.5, 0.118], ["C", 0.5, 0.8333, 0.118], ["C", 0.5, 0.3333, 0.118], ["C", 0.6667, 0.6667, 0.118], ["C", 0.8333, 0.0, 0.118], ["C", 0.6667, 0.1667, 0.118], ["C", 0.8333, 0.5, 0.118], ["C", 0.0, 0.8333, 0.118], ["C", 0.0, 0.3333, 0.118], ["Si", 0.1667, 0.6667, 0.1573], ["Si", 0.3333, 0.0, 0.1573], ["Si", 0.1667, 0.1667, 0.1573], ["Si", 0.3333, 0.5, 0.1573], ["Si", 0.5, 0.8333, 0.1573], ["Si", 0.5, 0.3333, 0.1573], ["Si", 0.6667, 0.6667, 0.1573], ["Si", 0.8333, 0.0, 0.1573], ["Si", 0.6667, 0.1667, 0.1573], ["Si", 0.8333, 0.5, 0.1573], ["Si", 0.0, 0.8333, 0.1573], ["Si", 0.0, 0.3333, 0.1573], ["C", 1.0, 0.5, 0.1703], ["C", 0.1667, 0.8333, 0.1703], ["C", 0.0, 0.0, 0.1703], ["C", 0.1667, 0.3333, 0.1703], ["C", 0.3333, 0.6667, 0.1703], ["C", 0.3333, 0.1667, 0.1703], ["C", 0.5, 0.5, 0.1703], ["C", 0.6667, 0.8333, 0.1703], ["C", 0.5, 1.0, 0.1703], ["C", 0.6667, 0.3333, 0.1703], ["C", 0.8333, 0.6667, 0.1703], ["C", 0.8333, 0.1667, 0.1703], ["Si", 1.0, 0.5, 0.2098], ["Si", 0.1667, 0.8333, 0.2098], ["Si", 0.0, 0.0, 0.2098], ["Si", 0.1667, 0.3333, 0.2098], ["Si", 0.3333, 0.6667, 0.2098], ["Si", 0.3333, 0.1667, 0.2098], ["Si", 0.5, 0.5, 0.2098], ["Si", 0.6667, 0.8333, 0.2098], ["Si", 0.5, 1.0, 0.2098], ["Si", 0.6667, 0.3333, 0.2098], ["Si", 0.8333, 0.6667, 0.2098], ["Si", 0.8333, 0.1667, 0.2098], ["C", 0.1667, 0.6667, 0.2229], ["C", 0.3333, 0.0, 0.2229], ["C", 0.1667, 0.1667, 0.2229], ["C", 0.3333, 0.5, 0.2229], ["C", 0.5, 0.8333, 0.2229], ["C", 0.5, 0.3333, 0.2229], ["C", 0.6667, 0.6667, 0.2229], ["C", 0.8333, 0.0, 0.2229], ["C", 0.6667, 0.1667, 0.2229], ["C", 0.8333, 0.5, 0.2229], ["C", 0.0, 0.8333, 0.2229], ["C", 0.0, 0.3333, 0.2229], ["H", 0.1667, 0.6667, 0.2452], ["H", 0.3333, 0.0, 0.2452], ["H", 0.1667, 0.1667, 0.2452], ["H", 0.3333, 0.5, 0.2452], ["H", 0.5, 0.8333, 0.2452], ["H", 0.5, 0.3333, 0.2452], ["H", 0.6667, 0.6667, 0.2452], ["H", 0.8333, 0.0, 0.2452], ["H", 0.6667, 0.1667, 0.2452], ["H", 0.8333, 0.5, 0.2452], ["H", 0.0, 0.8333, 0.2452], ["H", 0.0, 0.3333, 0.2452], ["O", 0.3357, 0.1882, 0.969], ["O", 0.719, 0.8804, 0.8841], ["O", 0.2521, 0.3129, 0.8673], ["Nb", 0.1463, 0.1735, 0.6331], ["Ti", 0.8588, 0.5263, 0.6311], ["Ti", 0.0073, 0.4785, 0.7302], ["O", 0.7359, 0.1194, 0.706], ["O", 0.1906, 0.0309, 0.6485], ["Nb", 0.9117, 0.0268, 0.8927], ["Nb", 0.5818, 0.7166, 0.8638], ["Ti", 0.3201, 0.0001, 0.6305], ["O", 0.4708, 0.1458, 0.7289], ["O", 0.6214, 0.3095, 0.9644], ["O", 0.4881, 0.2696, 0.8612], ["O", 0.3357, 0.3177, 0.6481], ["O", 0.2788, 0.4333, 0.8159], ["O", 0.8115, 0.1019, 0.9174], ["O", 0.3263, 0.6636, 0.606], ["O", 0.9917, 0.8245, 0.8062], ["Ti", 0.6636, 0.1585, 0.6278], ["Nb", 0.9729, 0.515, 0.8558], ["O", 0.9651, 0.8937, 0.907], ["O", 0.6709, 0.3379, 0.6054], ["Nb", 0.8729, 0.2229, 0.6742], ["Nb", 0.6128, 0.2029, 0.8526], ["Nb", 0.6757, 0.2102, 0.7309], ["O", 0.8092, 0.1701, 0.6045], ["O", 0.3262, 0.6728, 0.967], ["O", 0.1579, 0.709, 0.8566], ["O", 0.8226, 0.1685, 0.966], ["O", 0.9622, 0.2628, 0.8093], ["O", 0.3022, 0.7354, 0.8035], ["Ti", 0.4275, 0.3862, 0.8781], ["Ti", 0.6254, 0.0175, 0.9374], ["Nb", 0.989, 0.2638, 0.9376], ["O", 0.1664, 0.3178, 0.6055], ["O", 0.1992, 0.9775, 0.7619], ["O", 0.9196, 0.5013, 0.8196], ["Ti", 0.1434, 0.7231, 0.6774], ["O", 0.1313, 0.3211, 0.9668], ["Nb", 0.3099, 0.9627, 0.7337], ["O", 0.6355, 0.8288, 0.9636], ["O", 0.0151, 0.4286, 0.9201], ["O", 0.1948, 0.8641, 0.6048], ["O", 0.9826, 0.6554, 0.6561], ["O", 0.0123, 0.5007, 0.9686], ["O", 0.6814, 0.5427, 0.8027], ["O", 0.518, 0.5215, 0.8474], ["O", 0.1973, 0.543, 0.7502], ["O", 0.793, 0.3372, 0.8699], ["O", 0.25, 0.0131, 0.9295], ["Ti", 0.4991, 0.3454, 0.6314], ["O", 0.3245, 0.8545, 0.6534], ["O", 0.5172, 0.8448, 0.921], ["O", 0.4358, 0.7391, 0.8526], ["O", 0.7228, 0.1828, 0.7662], ["O", 0.5101, 0.4921, 0.6049], ["O", 0.0726, 0.6457, 0.7126], ["O", 0.1384, 0.1328, 0.815], ["Nb", 0.8276, 0.684, 0.8248], ["O", 0.0286, 0.9958, 0.9659], ["O", 0.8784, 0.7091, 0.9635], ["O", 0.6681, 0.5034, 0.6472], ["O", 0.3384, 0.1735, 0.6045], ["O", 0.0814, 0.715, 0.9191], ["Nb", 0.1159, 0.281, 0.8334], ["O", 0.8294, 0.3429, 0.6521], ["O", 0.4152, 0.309, 0.7876], ["O", 0.3935, 0.8507, 0.7468], ["Ti", 0.3536, 0.6979, 0.6431], ["O", 0.6741, 0.8199, 0.605], ["O", 0.5009, 0.176, 0.645], ["O", 0.8113, 0.817, 0.6569], ["O", 0.4791, 0.6226, 0.7766], ["O", 0.4966, 0.0017, 0.8554], ["Nb", 0.0603, 0.8744, 0.9391], ["O", 0.2834, 0.9656, 0.8218], ["O", 0.2244, 0.9071, 0.7003], ["O", 0.5019, 0.0104, 0.9666], ["O", 0.4436, 0.3181, 0.9147], ["O", 0.7015, 0.0689, 0.6549], ["O", 0.4871, 0.5323, 0.964], ["O", 0.0707, 0.4137, 0.8561], ["O", 0.1645, 0.8022, 0.9674], ["Nb", 0.1458, 0.6172, 0.9402], ["O", 0.021, 0.0285, 0.6057], ["O", 0.072, 0.1866, 0.9151], ["O", 0.5226, 0.5975, 0.8999], ["O", 0.8616, 0.6326, 0.8594], ["Nb", 0.4709, 0.4745, 0.8025], ["O", 0.5089, 0.6853, 0.6532], ["O", 0.9427, 0.4514, 0.7671], ["Nb", 0.4741, 0.6608, 0.936], ["Nb", 0.3437, 0.6837, 0.7696], ["O", 0.7914, 0.3984, 0.723], ["O", 0.2868, 0.5826, 0.921], ["Nb", 0.6786, 0.6988, 0.6352], ["O", 0.5021, 0.015, 0.6053], ["O", 0.9799, 0.5125, 0.6057], ["O", 0.2058, 0.5966, 0.6671], ["O", 0.9732, 0.1082, 0.8592], ["O", 0.0124, 0.1834, 0.6584], ["O", 0.9937, 0.3451, 0.7041], ["O", 0.5653, 0.1241, 0.9183], ["Nb", 0.4498, 0.189, 0.9382], ["Ti", 0.323, 0.8311, 0.8389], ["O", 0.8247, 0.6566, 0.6063], ["Ti", 0.8476, 0.3233, 0.7938], ["Ti", 0.1646, 0.9925, 0.8003], ["O", 0.728, 0.7818, 0.8342], ["O", 0.6714, 0.2458, 0.8166]]}, "structure_after_r2scan": {"lattice_angstrom": [[9.228, 5.328, 0.0], [-9.228, 5.328, 0.0], [0.0, 0.0, 48.012]], "sites_fractional": [["Si", 0.9978, 0.5013, 0.5715], ["Si", 0.1707, 0.8373, 0.571], ["Si", 0.0033, 0.0037, 0.5715], ["Si", 0.1674, 0.331, 0.5714], ["Si", 0.3324, 0.6647, 0.5715], ["Si", 0.3346, 0.167, 0.5697], ["Si", 0.5014, 0.498, 0.5709], ["Si", 0.6691, 0.8309, 0.5712], ["Si", 0.5005, 0.0008, 0.5705], ["Si", 0.668, 0.3335, 0.5704], ["Si", 0.833, 0.6648, 0.5715], ["Si", 0.8301, 0.1661, 0.5708], ["C", 0.1666, 0.667, 0.5586], ["C", 0.3352, 0.0011, 0.557], ["C", 0.1683, 0.167, 0.5572], ["C", 0.3338, 0.4991, 0.5585], ["C", 0.5008, 0.8325, 0.5589], ["C", 0.5014, 0.3328, 0.5574], ["C", 0.6676, 0.665, 0.5577], ["C", 0.8344, 0.0005, 0.5585], ["C", 0.6658, 0.1667, 0.5571], ["C", 0.8332, 0.5002, 0.5575], ["C", 0.0002, 0.8337, 0.5591], ["C", 0.0005, 0.3342, 0.5591], ["Si", 0.1664, 0.6665, 0.5188], ["Si", 0.3338, 0.0003, 0.5181], ["Si", 0.1668, 0.1666, 0.5183], ["Si", 0.3333, 0.4997, 0.5188], ["Si", 0.5001, 0.8331, 0.5189], ["Si", 0.5003, 0.3332, 0.5182], ["Si", 0.6669, 0.6661, 0.5185], ["Si", 0.8336, 0.0, 0.5188], ["Si", 0.6661, 0.1666, 0.5182], ["Si", 0.8331, 0.5, 0.5184], ["Si", 0.9997, 0.8333, 0.519], ["Si", 0.0001, 0.3336, 0.519], ["C", 0.1667, 0.5, 0.5053], ["C", 0.3333, 0.8333, 0.5053], ["C", 0.1667, 1.0, 0.5053], ["C", 0.3333, 0.3333, 0.5053], ["C", 0.5, 0.6667, 0.5053], ["C", 0.5, 0.1667, 0.5053], ["C", 0.6667, 0.5, 0.5053], ["C", 0.8333, 0.8333, 0.5053], ["C", 0.6667, 1.0, 0.5053], ["C", 0.8333, 0.3333, 0.5053], ["C", 0.0, 0.6667, 0.5053], ["C", 0.0, 0.1667, 0.5053], ["Si", 0.1667, 0.5, 0.4659], ["Si", 0.3333, 0.8333, 0.4659], ["Si", 0.1667, 1.0, 0.4659], ["Si", 0.3333, 0.3333, 0.4659], ["Si", 0.5, 0.6667, 0.4659], ["Si", 0.5, 0.1667, 0.4659], ["Si", 0.6667, 0.5, 0.4659], ["Si", 0.8333, 0.8333, 0.4659], ["Si", 0.6667, 1.0, 0.4659], ["Si", 0.8333, 0.3333, 0.4659], ["Si", 0.0, 0.6667, 0.4659], ["Si", 0.0, 0.1667, 0.4659], ["C", 0.1667, 0.6667, 0.4528], ["C", 0.3333, 0.0, 0.4528], ["C", 0.1667, 0.1667, 0.4528], ["C", 0.3333, 0.5, 0.4528], ["C", 0.5, 0.8333, 0.4528], ["C", 0.5, 0.3333, 0.4528], ["C", 0.6667, 0.6667, 0.4528], ["C", 0.8333, 0.0, 0.4528], ["C", 0.6667, 0.1667, 0.4528], ["C", 0.8333, 0.5, 0.4528], ["C", 0.0, 0.8333, 0.4528], ["C", 0.0, 0.3333, 0.4528], ["Si", 0.1667, 0.6667, 0.4134], ["Si", 0.3333, 0.0, 0.4134], ["Si", 0.1667, 0.1667, 0.4134], ["Si", 0.3333, 0.5, 0.4134], ["Si", 0.5, 0.8333, 0.4134], ["Si", 0.5, 0.3333, 0.4134], ["Si", 0.6667, 0.6667, 0.4134], ["Si", 0.8333, 0.0, 0.4134], ["Si", 0.6667, 0.1667, 0.4134], ["Si", 0.8333, 0.5, 0.4134], ["Si", 0.0, 0.8333, 0.4134], ["Si", 0.0, 0.3333, 0.4134], ["C", 1.0, 0.5, 0.4005], ["C", 0.1667, 0.8333, 0.4005], ["C", 0.0, 0.0, 0.4005], ["C", 0.1667, 0.3333, 0.4005], ["C", 0.3333, 0.6667, 0.4005], ["C", 0.3333, 0.1667, 0.4005], ["C", 0.5, 0.5, 0.4005], ["C", 0.6667, 0.8333, 0.4005], ["C", 0.5, 1.0, 0.4005], ["C", 0.6667, 0.3333, 0.4005], ["C", 0.8333, 0.6667, 0.4005], ["C", 0.8333, 0.1667, 0.4005], ["Si", 1.0, 0.5, 0.361], ["Si", 0.1667, 0.8333, 0.361], ["Si", 0.0, 0.0, 0.361], ["Si", 0.1667, 0.3333, 0.361], ["Si", 0.3333, 0.6667, 0.361], ["Si", 0.3333, 0.1667, 0.361], ["Si", 0.5, 0.5, 0.361], ["Si", 0.6667, 0.8333, 0.361], ["Si", 0.5, 1.0, 0.361], ["Si", 0.6667, 0.3333, 0.361], ["Si", 0.8333, 0.6667, 0.361], ["Si", 0.8333, 0.1667, 0.361], ["C", 0.1667, 0.6667, 0.3479], ["C", 0.3333, 0.0, 0.3479], ["C", 0.1667, 0.1667, 0.3479], ["C", 0.3333, 0.5, 0.3479], ["C", 0.5, 0.8333, 0.3479], ["C", 0.5, 0.3333, 0.3479], ["C", 0.6667, 0.6667, 0.3479], ["C", 0.8333, 0.0, 0.3479], ["C", 0.6667, 0.1667, 0.3479], ["C", 0.8333, 0.5, 0.3479], ["C", 0.0, 0.8333, 0.3479], ["C", 0.0, 0.3333, 0.3479], ["H", 0.1667, 0.6667, 0.3256], ["H", 0.3333, 0.0, 0.3256], ["H", 0.1667, 0.1667, 0.3256], ["H", 0.3333, 0.5, 0.3256], ["H", 0.5, 0.8333, 0.3256], ["H", 0.5, 0.3333, 0.3256], ["H", 0.6667, 0.6667, 0.3256], ["H", 0.8333, 0.0, 0.3256], ["H", 0.6667, 0.1667, 0.3256], ["H", 0.8333, 0.5, 0.3256], ["H", 0.0, 0.8333, 0.3256], ["H", 0.0, 0.3333, 0.3256], ["Si", 0.9985, 0.4974, 0.001], ["Si", 0.1666, 0.8276, 0.0015], ["Si", 0.0044, 0.9982, 0.9995], ["Si", 0.1604, 0.3299, 0.0], ["Si", 0.3315, 0.668, 0.0019], ["Si", 0.3316, 0.1695, 0.0022], ["Si", 0.4983, 0.5043, 0.999], ["Si", 0.6629, 0.8324, 0.9984], ["Si", 0.4983, 0.0011, 0.0008], ["Si", 0.6587, 0.3302, 0.9982], ["Si", 0.8418, 0.6739, 0.9965], ["Si", 0.8306, 0.167, 0.0001], ["C", 0.1643, 0.6627, 0.0146], ["C", 0.3315, 0.9995, 0.0133], ["C", 0.1639, 0.167, 0.0135], ["C", 0.3297, 0.4984, 0.0126], ["C", 0.4995, 0.8344, 0.0134], ["C", 0.4995, 0.338, 0.0131], ["C", 0.6696, 0.6687, 0.011], ["C", 0.8335, 0.9988, 0.0111], ["C", 0.6652, 0.1677, 0.013], ["C", 0.8302, 0.4995, 0.0105], ["C", 0.0023, 0.8333, 0.0135], ["C", 0.9965, 0.3312, 0.0136], ["Si", 0.166, 0.6657, 0.0532], ["Si", 0.3329, 0.9996, 0.0527], ["Si", 0.1658, 0.1667, 0.0526], ["Si", 0.3324, 0.499, 0.0523], ["Si", 0.5003, 0.8337, 0.0525], ["Si", 0.5007, 0.3351, 0.0523], ["Si", 0.6679, 0.6671, 0.0514], ["Si", 0.8332, 0.9992, 0.0517], ["Si", 0.6666, 0.1673, 0.0523], ["Si", 0.8321, 0.4999, 0.0514], ["Si", 1.0, 0.8331, 0.0524], ["Si", 0.9992, 0.3328, 0.0527], ["C", 0.1667, 0.5, 0.0654], ["C", 0.3333, 0.8333, 0.0654], ["C", 0.1667, 1.0, 0.0654], ["C", 0.3333, 0.3333, 0.0654], ["C", 0.5, 0.6667, 0.0654], ["C", 0.5, 0.1667, 0.0654], ["C", 0.6667, 0.5, 0.0654], ["C", 0.8333, 0.8333, 0.0654], ["C", 0.6667, 1.0, 0.0654], ["C", 0.8333, 0.3333, 0.0654], ["C", 0.0, 0.6667, 0.0654], ["C", 0.0, 0.1667, 0.0654], ["Si", 0.1667, 0.5, 0.1049], ["Si", 0.3333, 0.8333, 0.1049], ["Si", 0.1667, 1.0, 0.1049], ["Si", 0.3333, 0.3333, 0.1049], ["Si", 0.5, 0.6667, 0.1049], ["Si", 0.5, 0.1667, 0.1049], ["Si", 0.6667, 0.5, 0.1049], ["Si", 0.8333, 0.8333, 0.1049], ["Si", 0.6667, 1.0, 0.1049], ["Si", 0.8333, 0.3333, 0.1049], ["Si", 0.0, 0.6667, 0.1049], ["Si", 0.0, 0.1667, 0.1049], ["C", 0.1667, 0.6667, 0.118], ["C", 0.3333, 0.0, 0.118], ["C", 0.1667, 0.1667, 0.118], ["C", 0.3333, 0.5, 0.118], ["C", 0.5, 0.8333, 0.118], ["C", 0.5, 0.3333, 0.118], ["C", 0.6667, 0.6667, 0.118], ["C", 0.8333, 0.0, 0.118], ["C", 0.6667, 0.1667, 0.118], ["C", 0.8333, 0.5, 0.118], ["C", 0.0, 0.8333, 0.118], ["C", 0.0, 0.3333, 0.118], ["Si", 0.1667, 0.6667, 0.1573], ["Si", 0.3333, 0.0, 0.1573], ["Si", 0.1667, 0.1667, 0.1573], ["Si", 0.3333, 0.5, 0.1573], ["Si", 0.5, 0.8333, 0.1573], ["Si", 0.5, 0.3333, 0.1573], ["Si", 0.6667, 0.6667, 0.1573], ["Si", 0.8333, 0.0, 0.1573], ["Si", 0.6667, 0.1667, 0.1573], ["Si", 0.8333, 0.5, 0.1573], ["Si", 0.0, 0.8333, 0.1573], ["Si", 0.0, 0.3333, 0.1573], ["C", 1.0, 0.5, 0.1703], ["C", 0.1667, 0.8333, 0.1703], ["C", 0.0, 0.0, 0.1703], ["C", 0.1667, 0.3333, 0.1703], ["C", 0.3333, 0.6667, 0.1703], ["C", 0.3333, 0.1667, 0.1703], ["C", 0.5, 0.5, 0.1703], ["C", 0.6667, 0.8333, 0.1703], ["C", 0.5, 1.0, 0.1703], ["C", 0.6667, 0.3333, 0.1703], ["C", 0.8333, 0.6667, 0.1703], ["C", 0.8333, 0.1667, 0.1703], ["Si", 1.0, 0.5, 0.2098], ["Si", 0.1667, 0.8333, 0.2098], ["Si", 0.0, 0.0, 0.2098], ["Si", 0.1667, 0.3333, 0.2098], ["Si", 0.3333, 0.6667, 0.2098], ["Si", 0.3333, 0.1667, 0.2098], ["Si", 0.5, 0.5, 0.2098], ["Si", 0.6667, 0.8333, 0.2098], ["Si", 0.5, 1.0, 0.2098], ["Si", 0.6667, 0.3333, 0.2098], ["Si", 0.8333, 0.6667, 0.2098], ["Si", 0.8333, 0.1667, 0.2098], ["C", 0.1667, 0.6667, 0.2229], ["C", 0.3333, 0.0, 0.2229], ["C", 0.1667, 0.1667, 0.2229], ["C", 0.3333, 0.5, 0.2229], ["C", 0.5, 0.8333, 0.2229], ["C", 0.5, 0.3333, 0.2229], ["C", 0.6667, 0.6667, 0.2229], ["C", 0.8333, 0.0, 0.2229], ["C", 0.6667, 0.1667, 0.2229], ["C", 0.8333, 0.5, 0.2229], ["C", 0.0, 0.8333, 0.2229], ["C", 0.0, 0.3333, 0.2229], ["H", 0.1667, 0.6667, 0.2452], ["H", 0.3333, 0.0, 0.2452], ["H", 0.1667, 0.1667, 0.2452], ["H", 0.3333, 0.5, 0.2452], ["H", 0.5, 0.8333, 0.2452], ["H", 0.5, 0.3333, 0.2452], ["H", 0.6667, 0.6667, 0.2452], ["H", 0.8333, 0.0, 0.2452], ["H", 0.6667, 0.1667, 0.2452], ["H", 0.8333, 0.5, 0.2452], ["H", 0.0, 0.8333, 0.2452], ["H", 0.0, 0.3333, 0.2452], ["O", 0.3369, 0.1816, 0.9688], ["O", 0.7154, 0.8796, 0.8817], ["O", 0.2478, 0.2049, 0.8628], ["Nb", 0.1448, 0.1697, 0.6328], ["Ti", 0.8574, 0.5171, 0.6314], ["Ti", 0.0048, 0.4581, 0.7347], ["O", 0.7473, 0.1026, 0.7074], ["O", 0.1895, 0.0269, 0.648], ["Nb", 0.9085, 0.0089, 0.8917], ["Nb", 0.6051, 0.6821, 0.8674], ["Ti", 0.3175, 0.9918, 0.6305], ["O", 0.4654, 0.0526, 0.7371], ["O", 0.6242, 0.3065, 0.9645], ["O", 0.5227, 0.2244, 0.8587], ["O", 0.3351, 0.3147, 0.6477], ["O", 0.3024, 0.3576, 0.816], ["O", 0.8157, 0.0816, 0.9196], ["O", 0.3255, 0.6572, 0.6056], ["O", 0.9901, 0.7318, 0.8128], ["Ti", 0.6638, 0.155, 0.6279], ["Nb", 0.9974, 0.4366, 0.868], ["O", 0.9577, 0.8796, 0.9077], ["O", 0.6717, 0.3345, 0.6053], ["Nb", 0.8697, 0.2147, 0.6746], ["Nb", 0.6292, 0.1313, 0.8557], ["Nb", 0.6779, 0.1676, 0.736], ["O", 0.8054, 0.1634, 0.6044], ["O", 0.3283, 0.6755, 0.9676], ["O", 0.1844, 0.6377, 0.8607], ["O", 0.8266, 0.1702, 0.9656], ["O", 0.0003, 0.2362, 0.8058], ["O", 0.2918, 0.6507, 0.8043], ["Ti", 0.4225, 0.3011, 0.8757], ["Ti", 0.6296, 0.008, 0.9384], ["Nb", 0.9925, 0.2586, 0.9363], ["O", 0.1673, 0.3144, 0.6054], ["O", 0.1796, 0.8855, 0.7639], ["O", 0.9259, 0.4367, 0.8293], ["Ti", 0.1458, 0.7019, 0.6788], ["O", 0.1332, 0.3164, 0.9656], ["Nb", 0.293, 0.8749, 0.7357], ["O", 0.6398, 0.8307, 0.9642], ["O", 0.0157, 0.419, 0.9147], ["O", 0.1933, 0.8608, 0.6045], ["O", 0.9837, 0.6378, 0.6583], ["O", 0.0141, 0.4925, 0.9666], ["O", 0.6786, 0.4616, 0.8155], ["O", 0.5081, 0.4731, 0.8583], ["O", 0.1752, 0.4629, 0.7519], ["O", 0.8144, 0.247, 0.8738], ["O", 0.25, 0.0028, 0.9302], ["Ti", 0.4966, 0.3395, 0.631], ["O", 0.314, 0.8351, 0.6523], ["O", 0.5131, 0.8408, 0.9218], ["O", 0.4803, 0.7038, 0.8453], ["O", 0.7588, 0.1548, 0.7683], ["O", 0.5098, 0.4884, 0.6048], ["O", 0.1011, 0.638, 0.7196], ["O", 0.1329, 0.0535, 0.8118], ["Nb", 0.8499, 0.5858, 0.8352], ["O", 0.0293, 0.9936, 0.9655], ["O", 0.881, 0.7063, 0.9634], ["O", 0.6678, 0.4972, 0.6468], ["O", 0.3389, 0.1698, 0.6044], ["O", 0.0872, 0.7116, 0.9192], ["Nb", 0.1235, 0.2069, 0.8306], ["O", 0.8249, 0.3347, 0.6516], ["O", 0.4486, 0.2586, 0.7827], ["O", 0.3787, 0.7602, 0.7477], ["Ti", 0.3524, 0.6851, 0.6426], ["O", 0.6773, 0.8167, 0.6048], ["O", 0.4981, 0.1694, 0.6446], ["O", 0.8191, 0.8106, 0.6555], ["O", 0.482, 0.5517, 0.7753], ["O", 0.4887, 0.9371, 0.8582], ["Nb", 0.0608, 0.8681, 0.94], ["O", 0.2875, 0.8887, 0.8211], ["O", 0.2382, 0.8833, 0.7003], ["O", 0.4998, 0.0107, 0.9665], ["O", 0.4473, 0.2949, 0.9145], ["O", 0.6989, 0.0637, 0.6556], ["O", 0.4885, 0.5275, 0.965], ["O", 0.0961, 0.3492, 0.8565], ["O", 0.1647, 0.7971, 0.9676], ["Nb", 0.1553, 0.6196, 0.9406], ["O", 0.0217, 0.0266, 0.6054], ["O", 0.072, 0.1859, 0.9118], ["O", 0.5606, 0.62, 0.9073], ["O", 0.8926, 0.5534, 0.8711], ["Nb", 0.4878, 0.4108, 0.8008], ["O", 0.5123, 0.683, 0.6526], ["O", 0.9412, 0.4382, 0.7726], ["Nb", 0.4797, 0.6594, 0.9381], ["Nb", 0.3331, 0.599, 0.7708], ["O", 0.7772, 0.3595, 0.7293], ["O", 0.2877, 0.574, 0.9217], ["Nb", 0.682, 0.694, 0.6344], ["O", 0.5007, 0.0118, 0.6051], ["O", 0.9794, 0.5088, 0.6056], ["O", 0.2091, 0.5805, 0.6681], ["O", 0.9662, 0.0584, 0.856], ["O", 0.0112, 0.1811, 0.6582], ["O", 0.9866, 0.3484, 0.7034], ["O", 0.5742, 0.1164, 0.9179], ["Nb", 0.4578, 0.1747, 0.9404], ["Ti", 0.3336, 0.7596, 0.84], ["O", 0.8251, 0.651, 0.6062], ["Ti", 0.8723, 0.2956, 0.7979], ["Ti", 0.1524, 0.8989, 0.8022], ["O", 0.7664, 0.7026, 0.8475], ["O", 0.6951, 0.17, 0.8204]]}, "definitions": "The barrier for holes is the channel's valence edge less the insulator's, and that for electrons is the insulator's conduction edge less the channel's. By our own rule, the glass's valence edge passes over one filled level for every 20 anions, which in oxides usually puts it 0.2 to 0.7 eV under the highest, and with nitrogen can put it further. Its conduction edge passes over up to as many empty levels that are spread over fewer than ten atoms.", "run_times": ["r²SCAN and HSE06 on the channel's crystal (8 atoms): 8 s on 16 vCPUs (Intel Xeon).", "melt, quench and vibrations of the glass with PET-MAD, 6 runs (99 atoms): 2,162 to 2,311 s each on 4 vCPUs (AMD EPYC).", "r²SCAN relaxation of the glass in the DFT code, 6 runs (99 atoms): 244 to 879 s each on 16 vCPUs (Intel Xeon).", "levels of the glass in the DFT code, once with HSE06 and twice with dielectric-dependent PBE0, 6 runs (99 atoms): 373 to 665 s each on 16 vCPUs (Intel Xeon).", "melt and quench of the insulator on the channel with PET-MAD, 10 runs (279 atoms): 1,101 to 1,541 s each on 16 vCPUs (AMD EPYC).", "r²SCAN relaxation of the stack in the DFT code, 10 runs (375 atoms): 203 to 591 s each on 16 vCPUs (Intel Xeon)."]}